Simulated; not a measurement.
{"formula": "C4H9NO4S", "space_group": "Pc", "property": "Bader charges", "method": {"name": "r²SCAN+rVV10, with Bader's analysis of the density", "program": "our DFT code", "known_error": "In our tests on over 100 crystals, our DFT code's and VASP's mean charges of an element differed by 0.01 e in the median, and by about 0.3 e at most, in perchlorates, where our DFT code's match a calculation with all the electrons."}, "notes": ["Sites are numbered by element in the order of the structure's list, and are given only where an element's atoms differ by 0.05 e or more.", "A Bader charge is not an oxidation state: in a salt it's usually smaller, and in an alloy it also counts how the atoms share the space.", "Our own script averages the atoms' charges, and gives any maximum of the density on a bond between two like atoms of a non-metal or metalloid to those atoms.", "The remaining notes are on the crystal's structure and ground state.", "In a crystal of molecules, the gap in r²SCAN+rVV10 was typically 35 to 45% narrower than by G₀W₀ in our tests."], "values": {"mean_charges_e": {"C": 0.8, "H": 0.33, "O": -1.26, "N": -1.17, "S": 0.03}, "charges_of_unlike_sites_e": {"C1": -0.13, "C2": 1.75, "C3": 1.71, "C4": -0.13, "H1": 0.1, "H2": 0.5, "H3": 0.52, "H4": 0.51, "H5": 0.65, "H6": 0.46, "H7": 0.1, "H8": 0.07, "H9": 0.09}, "mean_basin_volumes_Å3": {"C": 6.9, "H": 4.2, "O": 16.3, "N": 14.9, "S": 23.5}}, "structure": {"cell": {"a": 6.781, "b": 4.778, "c": 12.152, "beta": 117.74}, "sites": [["C", "2a", 0, 0.0154, 0], ["C", "2a", 0.1924, 0.1767, 0.5185], ["C", "2a", 0.6147, 0.1656, 0.2205], ["C", "2a", 0.8113, 0.0177, 0.7419], ["H", "2a", 0.0575, 0.1479, 0.0826], ["H", "2a", 0.2977, 0.3577, 0.7655], ["H", "2a", 0.3454, 0.1835, 0.8967], ["H", "2a", 0.3687, 0.4611, 0.3983], ["H", "2a", 0.4361, 0.4712, 0.1199], ["H", "2a", 0.5527, 0.3327, 0.8787], ["H", "2a", 0.7605, 0.1486, 0.6592], ["H", "2a", 0.8617, 0.1121, 0.494], ["H", "2a", 0.9502, 0.1128, 0.2507], ["O", "2a", 0.2317, 0.37, 0.5978], ["O", "2a", 0.2991, 0.1406, 0.4591], ["O", "2a", 0.5019, 0.1363, 0.2737], ["O", "2a", 0.579, 0.3591, 0.136], ["N", "2a", 0.3898, 0.3545, 0.8608], ["S", "2a", 0.9029, 0.2555, 0.871]], "relaxed_in": "r²SCAN+rVV10", "starting_structure": "a measured one from the Crystallography Open Database"}, "ground_state": {"method": "r²SCAN+rVV10", "program": "our DFT code", "energy_above_hull_meV_per_atom": 98, "magnetic_order": "none"}, "notes_on_the_results": {"notes": ["The basins leave out 3% of the cell, where the density is under 0.001 electrons per bohr³.", "The remaining notes are on the crystal's structure and ground state.", "Its volume ends 5% smaller than in the measured structure from which it began. The calculation leaves out thermal and zero-point expansion."]}, "run_times": {"this_property": ["Our DFT code, r²SCAN+rVV10 single point with Bader charges (38 atoms, 120 k-points): 22 s on 16 vCPUs (AMD EPYC)."]}}